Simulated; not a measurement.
{"reaction": "Mo(C6H6)(CO)3 → Mo(C6H6)(CO)2 + CO", "what": "Loss of CO from (benzene)tricarbonylmolybdenum as a neutral molecule, in the gas", "ligands": {"C6H6": "benzene", "CO": "carbonyl"}, "about": "Each species is calculated as one uncharged molecule in vacuum, in its lowest form found, whatever its form in a real solid, liquid or vapour. Molecules are chosen to fill series, and some have never been made.", "series": ["Loss of CO from M(C6H6)(CO)3 as a neutral molecule, in the gas", "Loss of CO from Mo(CO)3Z (Z neutral) as a neutral molecule, in the gas"], "method": {"program": "The DFT code, in Gaussian basis sets, with all electrons and scalar relativity (X2C).", "structures": "Shapes, conformers and spins were searched with the learned potential OrbMol-v2. The lowest few of each spin were then relaxed in PBE0-D3(BJ), which also gave the harmonic vibrations. That used x2c-TZVPPall on C and H, and the energies' basis on other atoms.", "energies": "Single points on those structures, each with a search for lower electronic states, in x2c-TZVPPall (quadruple zeta from K on) with added diffuse functions, and with no counterpoise correction. Open shells are unrestricted, and so is a singlet where that lowers it. Each species has the spin that is lowest in ωB97M-V, which is the main method. ωB97M(2) is a double hybrid. Its second-order term can fail badly for a partly filled d shell, above all in the first row.", "CCSD(T)": "On restricted Hartree–Fock orbitals, in x2c-TZVPPall, plus MP2's change on going to x2c-QZVPPall with added diffuse functions. Hf to Hg instead have cc-pwCVTZ-PP and cc-pwCVQZ-PP, with core potentials. The valence is correlated, with any shells just under it, and the rest is frozen. It isn't extrapolated to a complete basis.", "thermal_terms": "An ideal gas at 1 bar, of rigid rotors with PBE0-D3(BJ)'s unscaled harmonic vibrations. The entropy of modes under about 100 cm⁻¹ is damped by Grimme's formula. Only one conformer counts, so entropies and free energies of floppy molecules are rough. All the methods share these terms, and the spin–orbit shift.", "charges_and_bond_orders": "Intrinsic charges and spin populations come from the DFT code's own form of intrinsic atomic orbitals, and bond orders are Wiberg–Mayer indices in similar orbitals.", "spin_orbit_coupling": "Its shift is that of self-consistent two-component PBE0, in a triple-zeta basis with spin–orbit core potentials on heavy atoms. A light degenerate radical has its first-order lowering instead, and a free F, Cl or Br atom has its hydride's shift plus that lowering (an atom's from the DFT code's built-in PBE atom)."}, "check_against_measurements": "On 25 measured binding enthalpies of neutral ligands (mostly CO on transition metals, and amines and ethers on group 13), ωB97M-V is off by a mean of 13 kJ/mol (12%), and misses the marks that were set beforehand. Its changes between like molecules are 52% off, and 23 of the 27 clear ones have the right sign. The other methods' mean errors are PBE0-D3(BJ) 14% (a miss), r²SCAN-D4 17% (a miss), ωB97M(2) 27% (a miss), CCSD(T) 9.9% on 18. CCSD(T)'s leaves out 2 cases with a free Cu atom or opposed spins, withheld by a rule made after this check showed that such values can be far off.", "check_of_the_search": "Of 139 random reactions that were searched again, with 2.5 times the effort and other random starts, 0 of 263 species and 2 of 32 saddles came out over 4 kJ/mol lower. The largest fall in a barrier was 41 kJ/mol (13%). The reaction enthalpies moved by a mean of 0.1 kJ/mol (0.04%). That leaves out 1 whose repeat hadn't ended.", "products_less_reactants": {"enthalpy_at_298_K_kJ_per_mol": {"ωB97M-V": 202.0, "PBE0-D3(BJ)": 231.7, "r²SCAN-D4": 241.8, "ωB97M(2)": 215.7, "CCSD(T)": 209.3}, "agreement": "The 5 values agree on its sign. They span 40 kJ/mol, or 20% of ωB97M-V's.", "its_parts_kJ_per_mol": {"ωB97M-V electronic energy": 210.3, "spin–orbit shift": -0.2, "PBE0-D3(BJ) zero-point energy": -10.7, "heating to 298 K": 2.7}, "PBE0-D3(BJ)_entropy_at_298_K_J_per_mol_K": 160, "ωB97M-V_Gibbs_energy_at_1_bar_kJ_per_mol": {"298 K": 154, "500 K": 121, "700 K": 87}, "D3(BJ)_dispersion's_part_of_PBE0's_value_kJ_per_mol": 10.1}, "the_broken_bond_in_PBE0-D3(BJ)": {"ligand": "CO", "distances_Å": {"Mo–C": 1.97}, "bond_order": 1.09, "relaxed_force_constant_N_per_m": 279, "ligand's_intrinsic_charge_e": -0.1, "ligand's_Bader_charge_e": -0.34, "electronic_energy_to_part_the_unrelaxed_fragments_kJ_per_mol": 257, "their_relaxation_afterwards_kJ_per_mol": {"the rest": -14, "the ligand": -3}}, "ceilings_on_the_rate": {"method": "A rough ceiling, as no path was searched: the equilibrium constant, times the rate at which the two products would rejoin if every collision of hard spheres 5 Å across did so, and at most kT/h. A barrier to rejoining, a change of spin or the need to line up makes the real rate lower, perhaps by powers of ten. It's the forward rate alone, in the high-pressure limit, so a small molecule at a reactor's pressure can be far slower, and a surface far faster. The rates aren't checked against measurements, and an error of 10 kJ/mol changes one 8-fold at 300 °C. The methods share their entropies, whose error can be tenfold too, and isn't in the spread.", "200 °C": {"log10_of_the_rate_per_s": {"ωB97M-V": -3.9, "PBE0-D3(BJ)": -7.2, "r²SCAN-D4": -8.3, "ωB97M(2)": -5.4, "CCSD(T)": -4.7}, "spread_across_methods_in_powers_of_ten": 4.4, "in_ωB97M-V": {"set_by": "the products' parting", "ΔH_kJ_per_mol": 201, "log10_of_the_prefactor_of_exp(−ΔH/RT)_per_s": 18.3}}, "300 °C": {"log10_of_the_rate_per_s": {"ωB97M-V": 0.0, "PBE0-D3(BJ)": -2.8, "r²SCAN-D4": -3.7, "ωB97M(2)": -1.3, "CCSD(T)": -0.7}, "spread_across_methods_in_powers_of_ten": 3.6, "in_ωB97M-V": {"set_by": "the products' parting", "ΔH_kJ_per_mol": 200, "log10_of_the_prefactor_of_exp(−ΔH/RT)_per_s": 18.2}}, "400 °C": {"log10_of_the_rate_per_s": {"ωB97M-V": 2.7, "PBE0-D3(BJ)": 0.4, "r²SCAN-D4": -0.4, "ωB97M(2)": 1.6, "CCSD(T)": 2.1}, "spread_across_methods_in_powers_of_ten": 3.1, "in_ωB97M-V": {"set_by": "the products' parting", "ΔH_kJ_per_mol": 199, "log10_of_the_prefactor_of_exp(−ΔH/RT)_per_s": 18.2}}}, "species": [{"species": "Mo(C6H6)(CO)3", "name": "(benzene)tricarbonylmolybdenum", "formula": "C9H6MoO3", "spin": "singlet", "spins_tried": ["singlet", "triplet", "quintet"], "starts_relaxed": {"by the learned potential": 38, "by DFT, until clearly higher": 5}, "in_PBE0-D3(BJ)": {"bonds_to_the_centre": [{"ligand": "C6H6", "count": 1, "binds": "by 6 of its 6 possible donor atoms", "distances_Å": {"Mo–C": [2.339, 2.34, 2.34, 2.34, 2.34, 2.34]}, "sum_of_those_bonds'_orders": 1.47, "ligand's_intrinsic_charge_e": -0.05}, {"ligand": "CO", "count": 3, "distances_Å": {"Mo–C": 1.97}, "bond_order": 1.09, "relaxed_force_constant_N_per_m": 279, "ligand's_intrinsic_charge_e": -0.1}], "angles_degrees": {"C–Mo–C": [87], "C–Mo–C6H6": [127]}, "centre's_charge_e": {"intrinsic": 0.34, "Bader": 1.2}, "dipole_moment_D": 5.93, "highest_filled_level_eV": -6.12, "orbital_gap_eV": 4.68, "zero_point_energy_kJ_per_mol": 336.4, "entropy_at_298_K_J_per_mol_K": 447, "strongest_harmonic_infrared_bands_[cm⁻¹,km/mol]": [[524, 51], [597, 65], [632, 74], [2028, 2222], [2090, 1331]], "atoms_Å": "Mo 0.000 0.000 0.000; C -0.879 -2.117 0.469; C -0.430 -1.555 1.694; C 0.902 -1.145 1.830; C 1.804 -1.291 0.742; C 1.362 -1.845 -0.465; C 0.010 -2.261 -0.603; H -1.912 -2.418 0.360; H -1.121 -1.429 2.515; H 1.240 -0.703 2.756; H 2.828 -0.959 0.843; H 2.043 -1.941 -1.298; H -0.335 -2.672 -1.541; C -0.011 0.641 -1.862; O -0.010 0.990 -2.956; C 0.850 1.713 0.472; O 1.363 2.697 0.763; C -1.727 0.922 0.215; O -2.743 1.437 0.354"}}, {"species": "Mo(C6H6)(CO)2", "name": "(benzene)dicarbonylmolybdenum", "formula": "C8H6MoO2", "spin": "singlet", "spins_tried": ["singlet", "triplet", "quintet"], "electronic_energies_of_other_low_spins_over_this_one_kJ_per_mol": {"triplet": {"ωB97M-V": 36.6, "PBE0-D3(BJ)": 36.5, "r²SCAN-D4": 35.0, "ωB97M(2)": 51.5}}, "starts_relaxed": {"by the learned potential": 58, "by DFT, until clearly higher": 5}, "in_PBE0-D3(BJ)": {"bonds_to_the_centre": [{"ligand": "C6H6", "count": 1, "binds": "by 6 of its 6 possible donor atoms", "distances_Å": {"Mo–C": [2.207, 2.207, 2.305, 2.306, 2.312, 2.313]}, "sum_of_those_bonds'_orders": 2.08, "ligand's_intrinsic_charge_e": -0.15}, {"ligand": "CO", "count": 2, "distances_Å": {"Mo–C": 1.969}, "bond_order": 1.14, "relaxed_force_constant_N_per_m": 264, "ligand's_intrinsic_charge_e": -0.14}], "angles_degrees": {"C–Mo–C": [87], "C–Mo–C6H6": [125]}, "centre's_charge_e": {"intrinsic": 0.44, "Bader": 1.12}, "dipole_moment_D": 4.24, "highest_filled_level_eV": -5.67, "orbital_gap_eV": 3.35, "zero_point_energy_kJ_per_mol": 312.2, "entropy_at_298_K_J_per_mol_K": 409, "strongest_harmonic_infrared_bands_[cm⁻¹,km/mol]": [[578, 30], [596, 35], [798, 38], [2002, 1215], [2046, 1430]], "atoms_Å": "Mo 0.000 0.000 0.000; C 1.648 1.446 0.737; C 1.071 2.001 -0.409; C 0.932 1.216 -1.588; C 1.482 -0.091 -1.633; C 2.168 -0.607 -0.496; C 2.203 0.127 0.692; H 1.687 2.018 1.654; H 0.645 2.995 -0.370; H 0.438 1.623 -2.459; H 1.407 -0.678 -2.537; H 2.581 -1.607 -0.525; H 2.660 -0.297 1.577; C -0.687 -1.748 -0.592; O -1.021 -2.762 -1.023; C -1.745 0.758 -0.509; O -2.715 1.247 -0.889"}}, {"species": "CO", "name": "carbon monoxide", "formula": "CO", "smiles": "[C-]#[O+]", "spin": "singlet"}], "run_times": ["search over shapes, conformers and spins, with the learned potential OrbMol-v2, 3 runs (2 to 19 atoms): 11 to 157 s each on 4 vCPUs (AMD EPYC, Intel Xeon).", "PBE0-D3(BJ) relaxations and vibrations, in the DFT code, 2 runs (17 to 19 atoms): 1,278 to 1,279 s each on 8 vCPUs (AMD EPYC).", "single points in four functionals, with PBE0's charges and bond orders, in the DFT code, 3 runs (17 to 19 atoms): 192 to 537 s each on 8 vCPUs (AMD EPYC).", "PBE0-D3(BJ) relaxations and vibrations, in the DFT code (2 atoms): 6 s on 4 vCPUs (AMD EPYC).", "single points in four functionals, with PBE0's charges and bond orders, in the DFT code (2 atoms): 9 s on 4 vCPUs (AMD EPYC).", "PBE0 single points without and with spin–orbit coupling, in the DFT code, 2 runs (17 to 19 atoms): 17 to 20 s each on 8 vCPUs (AMD EPYC).", "CCSD(T) in a triple-zeta basis, and MP2 in a quadruple-zeta one, in the DFT code (19 atoms): 33 s on one H100.", "CCSD(T) in a triple-zeta basis, and MP2 in a quadruple-zeta one, in the DFT code (17 atoms): 403 s on 32 vCPUs (AMD EPYC).", "PBE0 single points without and with spin–orbit coupling, in the DFT code (2 atoms): 3 s on 4 vCPUs (AMD EPYC).", "CCSD(T) in a triple-zeta basis, and MP2 in a quadruple-zeta one, in the DFT code (2 atoms): 3 s on 4 vCPUs (AMD EPYC).", "PBE0-D3(BJ) single points of the two unrelaxed fragments, in the DFT code (17 atoms): 31 s on 8 vCPUs (AMD EPYC)."]}